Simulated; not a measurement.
{"formula": "TiNiGe", "space_group": "Pnma", "property": "phonon-limited electrical resistivity", "method": {"name": "An attempt at harmonic phonons and their coupling to the electrons by linear response in r²SCAN, without spin–orbit coupling, and then at the Boltzmann equation, whose result our own script scales to the converged plasma energy", "program": "dft"}, "notes": ["The DFT code relaxed the crystal again in r²SCAN, where its volume is the same. Linear response gave its harmonic phonons and their coupling to the electrons, on a mesh that stands for a supercell 11 Å wide. The electrons' smearing of 0.4 eV, with which the phonons were calculated, can hide a weak charge-density wave. For the sums over the Fermi surface, the phonons and their coupling were interpolated onto a much denser mesh.", "The remaining notes are on the crystal's structure and ground state.", "A real form can lie above another if it is made at high pressure or temperature. DFT can also misrank two forms, as r²SCAN puts rutile above anatase, and hcp Co above bcc."], "caution": "Some of these results are doubtful; see the notes after them.", "values": {"resistivity_300K_microohm_cm": null}, "structure": {"cell": {"a": 6.231, "b": 3.723, "c": 7.092}, "sites": [["Ti", "4c", 0.0246, 0.25, 0.1874], ["Ni", "4c", 0.1374, 0.25, 0.56], ["Ge", "4c", 0.2575, 0.25, 0.8796]], "relaxed_in": "r²SCAN", "starting_structure": "a calculated one from the Materials Project"}, "ground_state": {"method": "r²SCAN", "program": "dft", "energy_above_hull_meV_per_atom": 48, "magnetic_order": "none"}, "notes_on_the_results": {"notes": ["No value is given. It is a semimetal or a poor metal, with a plasma energy of 0.9 eV in r²SCAN, whose few carriers depend too much on the functional and the mesh.", "The run's numbers follow all the same. They may be far off.", "By the Boltzmann equation, phonons give a perfect crystal 53.9 μΩ cm at 300 K, as the inverse of its mean conductivity. It is 92.7 along a, 36.4 along b and 57.4 along c.", "Carriers, in r²SCAN: a plasma energy of 0.94 eV, 0.09 states per eV per atom at the Fermi level, and a root mean square speed of 0.23 × 10⁶ m/s. The plasma energy is a root mean square over directions. It is 0.715 along a, 1.15 along b and 0.899 along c. The density of states is averaged over much less than 0.1 eV, and a mean over that range differs from it.", "Scattering: λ = 0.04, and λ_tr = 0.04 with each collision counted by how much it turns the current. Half of λ_tr comes from phonons under 26.3 meV. The lifetime, by Drude's formula, is 103 fs.", "In μΩ cm, the resistivity is 1207 λ_tr over the square of the plasma energy in eV, times 0.92 for how fully 300 K excites the phonons, and times 1.02 for the rest: the current favours the states that scatter least, and the bands change within kT of the Fermi level. With only the temperature and the phonons' excitation changed, as in Ziman's formula, it rises by 0.389% per K at 300 K, and falls to 5.62 μΩ cm at 77 K, where that formula errs high. Half of the resistivity at 77 K comes from phonons under 19.8 meV.", "The mean free path, weighted by the current, is 23.9 nm. A square wire 8 nm wide along b, the best of three directions at right angles, would have 107 μΩ cm, if its walls scatter every electron diffusely. Wires in other directions may differ: in our two tests on cubic metals, they gave up to 7% more in NiAl, and about twice as much in ReO₃.", "By Drude's formula, the resistivity is scaled from the plasma energy on the Fermi surface's mesh to the converged one. The mean free path isn't scaled, and its change with the mesh isn't given. With an eighth of the points on the mesh for the Fermi surface, the resistivity comes out 2% lower, and changes by up to 3% along single directions, and the wire's differs by 1%. The full mesh's density of states is within 3% of the converged one. The phonons' own mesh wasn't refined. At q = (0, 0, 0.5), q = (0, 0.5, 0), q = (0, 0.5, 0.5), q = (0.5, 0, 0.5), q = (0.5, 0.5, 0) and q = (0.5, 0.5, 0.5) in the reciprocal axes of the cell that is given, where a distortion would double the primitive cell, the phonons are merely interpolated, so an instability there could be missed.", "The remaining notes are on the crystal's structure and ground state.", "The crystal lies 48 meV per atom above another structure of this formula, one built by analogy with a form of TiPtGe, in space group F-43m."], "on_the_method": {"known_error": "In our tests it gave 0.35 to 1.6 times the measured resistivities of 37 compounds, and typically 0.85 times. Those runs had passed the checks that this one failed."}}, "run_times": {"this_property": ["r²SCAN single point, 2 runs (12 atoms): 9 s (60 k-points) and 41 s (540 k-points) on 4 vCPUs (Intel Xeon).", "r²SCAN relaxation (12 atoms, 224 k-points, 3 steps): 9 s on 16 vCPUs (Intel Xeon).", "r²SCAN DFPT electron–phonon coupling with its ground state, Boltzmann resistivity and Eliashberg equations (12 atoms, 324 k-points, 12-point q-mesh, 6,144-point fine k- and q-mesh): 83 min on 60 vCPUs (Intel Xeon).", "Together these used 83 vCPU-hours."]}}